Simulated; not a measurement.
{"formula": "Nb6MnRh", "space_group": "Pm-3", "property": "a calculation that gave no result", "of": {"calculation": "magnetocrystalline anisotropy", "settings": {"functional": "r2SCAN", "self-consistent": false}}, "method": {"name": "magnetocrystalline anisotropy, for the crystal as relaxed in r²SCAN", "program": "dft"}, "notes": ["The remaining notes are on the crystal's structure and ground state.", "r²SCAN can give a metal moments that are too large, or that the real one lacks, and can choose the wrong order."], "structure": {"cell": {"a": 5.153}, "sites": [["Nb", "6f", 0.2506, 0, 0.5], ["Mn", "1a", 0, 0, 0], ["Rh", "1b", 0.5, 0.5, 0.5]], "relaxed_in": "r²SCAN", "starting_structure": "a calculated one, made by putting other elements into a structure from the Materials Project or the Crystallography Open Database and relaxing it with the learned potential PET-OMat"}, "ground_state": {"method": "r²SCAN", "program": "dft", "energy_above_hull_meV_per_atom": 4, "magnetic_order": "antiferromagnetic"}, "notes_on_the_results": {"notes": ["It gave no orbital moments. Spin–orbit coupling is added to the collinear state by second variation. In r²SCAN the spin moments within atomic spheres are Mn ±3.31 μB. The crystal and its order are cubic, so to second order in the coupling no direction is favoured. The fourth-order constant that is left isn't calculated. In a metal it is usually some hundredths of a MJ/m³, but can be much more where an atom has a large orbital moment. Orbital moments within atomic spheres are all under 0.002 μB. The finest k-mesh has 125 points, with 153 empty bands and a smearing of 0.1 eV."]}, "run_times": {"this_calculation": ["r²SCAN single point with force-theorem magnetic anisotropy (16 atoms, 5×5×5 k-mesh, spin-polarised): 42 s on 16 vCPUs (AMD EPYC)."]}}